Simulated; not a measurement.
{"formula": "BaScSe3", "space_group": "C2/m", "property": "effective masses", "method": {"name": "r²SCAN+rVV10 without spin–orbit coupling or phonons, as the bare bands' conductivity masses, averaged over each edge's carriers at 300 K", "program": "The DFT code and BoltzTraP2 26.3.1", "known_error": "In our tests against HSE06 with spin–orbit coupling, r²SCAN's mean masses were 8% off for the electrons of 12 semiconductors and 13% off for the holes of nine, which were mostly too light."}, "notes": ["A carrier's mass is the harmonic mean over directions.", "The distance to the next band is the least at one k-point, among the states within 0.1 eV of the edge.", "Coordinates of k are in the reciprocal axes of the conventional cell.", "The remaining notes are on the crystal's structure and ground state.", "The gap in r²SCAN+rVV10 is typically 20 to 30% too narrow, by our tests."], "structure": {"cell": {"a": 13.872, "b": 5.635, "c": 7.784, "beta": 106.68}, "sites": [["Ba", "4i", 0.1118, 0, 0.349], ["Sc", "4i", 0.3442, 0, 0.0993], ["Se", "4i", 0.1518, 0, 0.9272], ["Se", "4i", 0.3489, 0, 0.4263], ["Se", "4i", 0.453, 0, 0.842]], "relaxed_in": "r²SCAN+rVV10", "starting_structure": "a calculated one from the Alexandria database"}, "values": {"electron_mass_mₑ": 0.8, "electron_masses_by_direction_mₑ": {"at 4° from c": 0.31, "along b": 2.8, "at 4° from the normal to the bc plane": 5.3}, "electron_density_of_states_mass_mₑ": 1.5, "effective_density_of_conduction_states_at_300_K_per_cm3": 4.6e+19, "conduction_bottom_at": "zone-boundary point k = (1, 0, −0.5)", "distance_to_the_next_conduction_band_eV": 0.05, "hole_mass_mₑ": 1.1, "hole_masses_by_direction_mₑ": {"along b": 0.63, "at 2° from c": 0.88, "at 2° from the normal to the bc plane": 10}, "hole_density_of_states_mass_mₑ": 2.4, "effective_density_of_valence_states_at_300_K_per_cm3": 9.2e+19, "valence_top_at": "zone-boundary point k = (0.5, 0.5, 0)", "distance_to_the_next_valence_band_eV": 0.19}, "ground_state": {"method": "r²SCAN+rVV10", "program": "dft", "energy_above_hull_meV_per_atom": 120, "magnetic_order": "none"}, "run_times": {"this_property": ["r²SCAN+rVV10 single point with band energies, 5 runs (10 atoms, 36 k-points): from 9 s (bands at 65 k-points) to 17 s (bands at 320 k-points) on 16 vCPUs (AMD EPYC), summing to 66 s.", "BoltzTraP2, band interpolation and Boltzmann transport (10 atoms, 4 bands, 584 irreducible k-points): 6 s on 4 vCPUs (Intel Xeon).", "Together these used 18 vCPU-minutes."]}}